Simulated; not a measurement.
{"material": "amorphous Si₂N₂O", "defect": "Ge in place of Si", "method": "These results are calculated by density functional theory, in the hybrid HSE06 unless a key names another functional. The film is modelled by 6 periodic cells, with no surface, which were chosen from 32 for a low energy, a wide gap and few dangling bonds. First the learned potential PET-MAD-S 1.6 quenched 1 from the melt at about 60 K/ps, with springs to keep hot anions from pairing; learned NEP potentials quenched 5 from the melt at about 4 K/ps and a chosen density, with springs against gas molecules, and the learned PET-MAD-S 1.6 annealed those. r²SCAN then aged each by keeping whichever of over 100 local disturbances lowered it, and r²SCAN+rVV10 relaxed it to zero stress. Plain r²SCAN then relaxed its atoms once more. Each site is a random Si atom of a cell. The film only relaxes about the defect, and isn't melted or annealed with it, so an impurity that was there during growth may be bonded otherwise. Our plane-wave PAW DFT code relaxed each charge at fixed volume and spin, first in r²SCAN (500 eV) from distorted starts and from the neighbouring charges' structures, and then in HSE06 (450 eV) from the best of those, at the k-point (¼, ¼, ¼), with Γ too for the band edges. Spin–orbit coupling and zero-point motion are left out. Charged cells have Kumagai and Oba's correction, and vertical levels that of Gake et al., both in our own code, with the film's dielectric constants from perturbation theory in r²SCAN, at Γ in one to three of its cells.", "known_error": "In our tests, mostly on vacancies, H and main-group guests in oxides and nitrides, a site's thermodynamic level in HSE06 moved by 0.05 eV in VASP at the same structures (root mean square), by 0.2 in a cell four times as large, and by 0.2 with 60% more starts, which moved a mean of six sites by 0.1. Most hardly moved, and a few by 1 eV or more. Those starts moved HSE06's vertical levels by 0.4 eV, and formation energies in both HSE06 and r²SCAN by 0.2, apart from two sites in Si₃N₄. Where we compared them, HSE06's gaps of such cells lay from about 1.5 eV under measured ones (SiO₂ and AlN) to about 1 over (Nb₂O₅), so whether a level near an edge is in a real film's gap isn't settled.", "check_against_measurements": "We found no measured level of an identified defect in an amorphous nitride. In HSE06, eleven vertical levels in amorphous oxides were 0.9 eV from measured absorption, photoemission and detrapping energies (root mean square), which misses our bar of 0.6, though an absorption also has the attraction that these leave out. The error in a change was 1.2 eV, against 2.1 for predicting none. HSE06's thermodynamic levels in two silicate glasses failed against redox potentials in melts: under 80% of pairs were in order, and changes were worse than predicting none. A melt compensates each charge and these cells don't, and the errors follow the defect's charge, by about 1 eV for each unit.", "definitions": "A level is the Fermi level at which two relaxed charges are equal in energy, whatever barrier lies between them. A vertical level keeps the atoms of its first charge, and has no attraction between electron and hole. Each method's edges are its own highest filled and lowest empty levels of the same cell with nothing added. They can be tail states, and they and the film's own traps can lie on the miscoordinated atoms that a fast quench leaves. U is the level at which a charge gains an electron less that at which it loses one. It is given only at sites where every carrier is on or beside the defect, and the spin on the Ge changes in both steps with no bond between anions made or broken, so its mean needn't be the difference of the mean levels. A carrier counts as spread if under about half of it lies in a sphere of 15 atoms' volume. So small a cell can't hold a shallow, hydrogen-like state. A state with no unpaired electron is spin-restricted. Each method has its own state of each charge, which is the lowest that it found, except that one with a spread carrier has to be 0.7 eV lower to count, and one with a carrier trapped elsewhere 0.5 eV. Charges that weren't tried can be lower, as the film itself can trap further carriers. A bond is any contact within 0.45 Å of the covalent radii's sum that no third atom bridges at over 80°. Formation energies have the Fermi level at the method's own valence edge, and exchange atoms with Ge and Si. They leave out what the glass itself gained, where undoing the defect shows a gain. If the Ge held all the change, its formal valence would be the charge plus 4. An atom's spin or share is that in its Voronoi cell.", "charges_tried": ["+1", "0", "−1", "−2"], "site": "2 of 6", "place_angstrom": [10.15, 2.64, 4.91], "bonds_of_the_Si_that_was_there_in_r2scan": "N at 1.67, N at 1.70, N at 1.71, N at 1.75 Å", "the_host_cells_atoms_by_number_of_bonds_in_r2scan": {"N": {"3": 44}, "O": {"2": 21, "3": 1}, "Si": {"4": 43, "5": 1}}, "structure_before_relaxing_made_from_the_r2scan_host": {"lattice_angstrom": [[11.263, -0.016, 0.034], [-0.017, 10.903, 0.056], [0.034, 0.056, 10.665]], "positions_angstrom": {"N1": [6.02, 0.72, 3.54], "N2": [8.65, 7.94, 7.77], "N3": [4.71, 7.51, 4.01], "N4": [7.74, 3.04, 8.18], "N5": [6.32, 3.41, 5.76], "N6": [2.37, 7.29, 5.45], "N7": [6.5, 10.7, 0.97], "N8": [9.62, 5.68, 1.91], "N9": [10.69, 3.6, 8.2], "N10": [6.73, 6.62, 5.93], "N11": [1.25, 10.53, 1.09], "N12": [2.36, 8.03, 0.31], "N13": [1.79, 3.39, 8.07], "N14": [4.74, 6.95, 9.86], "N15": [2.64, 7.97, 8.29], "N16": [6.69, 5.69, 8.48], "N17": [4.61, 8.49, 6.54], "N18": [7.08, 6.24, 0.83], "N19": [3.99, 10.61, 2.2], "N20": [11.16, 1.14, 9.6], "N21": [6.16, 3.87, 10.51], "N22": [10.05, 3.63, 3.53], "N23": [0.13, 8.1, 6.72], "N24": [7.45, 0.67, 6.04], "N25": [9.88, 1.01, 4.5], "N26": [3.45, 3.3, 0.99], "N27": [0.91, 2.76, 0.24], "N28": [10.05, 10.53, 7.37], "N29": [9.3, 9.41, 5.38], "N30": [0.41, 9.38, 9.29], "N31": [7.08, 8.58, 10.02], "N32": [9.05, 10.04, 9.87], "N33": [0.37, 3.45, 5.36], "N34": [3.88, 5.75, 7.33], "N35": [4.93, 4.99, 4.56], "N36": [2.87, 6.47, 2.73], "N37": [0.07, 6.18, 4.13], "N38": [4.34, 9.75, 10.13], "N39": [4.14, 2.52, 3.79], "N40": [4.3, 4.11, 8.98], "N41": [4.5, 10.82, 5.25], "N42": [9.05, 2.83, 6.14], "N43": [6.81, 9.15, 4.66], "N44": [0.33, 7.7, 1.61], "O45": [0.87, 5.58, 6.73], "O46": [2.13, 9.99, 6.81], "O47": [8.67, 4.71, 10.08], "O48": [5.34, 8.25, 1.4], "O49": [2.15, 9.01, 3.32], "O50": [10.62, 1.09, 1.84], "O51": [9.45, 7.24, 10.31], "O52": [1.65, 5.37, 0.57], "O53": [4.24, 11.06, 7.78], "O54": [6.55, 0.19, 8.98], "O55": [9.15, 7.69, 3.39], "O56": [7.66, 3.94, 2.01], "O57": [3.64, 3.22, 6.32], "O58": [5.13, 4.85, 2.14], "O59": [8.9, 5.35, 7.1], "O60": [8.79, 10.11, 2.89], "O61": [8.21, 1.54, 2.19], "O62": [2.38, 0.68, 3.57], "O63": [4.5, 1.57, 9.88], "O64": [5.68, 2.27, 1.63], "O65": [7.86, 5.13, 4.17], "O66": [1.39, 3.97, 2.74], "Si67": [9.17, 3.78, 7.54], "Si68": [4.98, 9.83, 1.1], "Si69": [5.76, 7.96, 5.31], "Si70": [3.78, 10.08, 6.59], "Si71": [7.27, 4.25, 9.29], "Si72": [7.35, 10.28, 10.2], "Si73": [10.47, 6.95, 2.75], "Si74": [2.31, 10.43, 2.49], "Si75": [4.16, 0.69, 3.67], "Si76": [7.44, 2.35, 6.53], "Si77": [3.55, 8.22, 9.74], "Si78": [7.74, 6.49, 7.34], "Si79": [1.84, 6.79, 1.35], "Si80": [8.65, 8.37, 9.45], "Si81": [8.77, 5.95, 0.44], "Si82": [2.97, 7.76, 3.92], "Si83": [6.52, 4.7, 1.21], "Si84": [4.6, 3.12, 10.29], "Si85": [6.26, 10.78, 5.0], "Si86": [4.7, 3.4, 5.12], "Si87": [1.82, 3.86, 1.15], "Si88": [3.39, 7.29, 6.86], "Si89": [8.44, 8.99, 4.02], "Si90": [8.8, 4.58, 2.96], "Si91": [10.44, 10.63, 9.03], "Si92": [3.3, 4.08, 7.65], "Si93": [0.54, 2.77, 9.19], "Si94": [6.69, 1.04, 2.08], "Si95": [9.17, 0.13, 5.87], "Si96": [4.92, 0.19, 9.16], "Si97": [4.42, 5.98, 3.3], "Si98": [4.96, 5.7, 8.7], "Si99": [6.57, 5.06, 5.15], "Si100": [0.39, 1.11, 0.57], "Si101": [9.43, 0.71, 2.86], "Si102": [6.05, 7.44, 0.16], "Si103": [0.29, 4.42, 3.88], "Si104": [0.62, 4.0, 6.96], "Si105": [0.92, 8.96, 0.34], "Si106": [0.73, 6.83, 5.68], "Si107": [1.29, 8.92, 7.8], "Si108": [9.85, 8.82, 6.84], "Si109": [4.48, 3.11, 2.29], "Ge110": [10.15, 2.64, 4.91]}}, "gap_in_hse06_ev": 4.63, "gap_in_r2scan_ev": 3.67, "levels": [{"charges": "+1/0", "above_valence_edge_in_hse06_ev": 0.25, "below_conduction_edge_in_hse06_ev": 4.38, "above_valence_edge_in_r2scan_ev": -0.22, "notes_on_hse06": ["Here a carrier lies mainly on the film's atoms beyond the defect's first neighbours at charge +1, in a trap that the film has anyway or that the defect made."]}, {"charges": "0/−1", "above_valence_edge_in_hse06_ev": 3.72, "below_conduction_edge_in_hse06_ev": 0.91, "above_valence_edge_in_r2scan_ev": 3.01, "notes_on_hse06": ["Here a carrier lies mainly on the film's atoms beyond the defect's first neighbours at charge −1, in a trap that the film has anyway or that the defect made."]}, {"charges": "−1/−2", "above_valence_edge_in_hse06_ev": 3.56, "below_conduction_edge_in_hse06_ev": 1.07, "above_valence_edge_in_r2scan_ev": 2.97, "notes_on_hse06": ["Here a carrier lies mainly on the film's atoms beyond the defect's first neighbours at charge −1 and −2, in a trap that the film has anyway or that the defect made."]}, {"charges": "0/−2", "above_valence_edge_in_hse06_ev": 3.64, "below_conduction_edge_in_hse06_ev": 0.99, "above_valence_edge_in_r2scan_ev": 2.99, "notes_on_hse06": ["Here a carrier lies mainly on the film's atoms beyond the defect's first neighbours at charge −2, in a trap that the film has anyway or that the defect made."]}], "states_in_hse06": [{"charge": "+1", "unpaired_electrons": 1, "carriers": "some trapped elsewhere in the film", "lowest_of_the_charges_tried_at_fermi_levels": "below 0.25 eV", "formation_energy_in_r2scan_ev": 3.33, "correction_included_in_hse06_ev": 0.34, "bonds_of_the_added_Ge": "N at 1.77, N at 1.79, N at 1.80, N at 1.84 Å", "atoms_with_most_spin": [{"atom": "N1", "spin": 0.73, "from_the_added_atom_angstrom": 4.9, "bonds": "Si at 1.71, Si at 1.72, Si at 1.95 Å"}], "unpaired_electrons_tried_in_either_method": [1], "starts": {"HSE06": 3, "r²SCAN": 8}, "largest_force_ev_per_angstrom": 0.017}, {"charge": "0", "unpaired_electrons": 0, "lowest_of_the_charges_tried_at_fermi_levels": "above 0.25 eV and below 3.64 eV", "formation_energy_in_r2scan_ev": 3.11, "bonds_of_the_added_Ge": "N at 1.76, N at 1.78, N at 1.80, N at 1.85 Å", "unpaired_electrons_tried_in_either_method": [0], "starts": {"HSE06": 1, "r²SCAN": 14}, "largest_force_ev_per_angstrom": 0.013}, {"charge": "−1", "unpaired_electrons": 1, "carriers": "some trapped elsewhere in the film", "formation_energy_in_r2scan_ev": 6.12, "correction_included_in_hse06_ev": 0.23, "bonds_of_the_added_Ge": "N at 1.75, N at 1.76, N at 1.83, N at 1.83 Å", "atoms_with_most_spin": [{"atom": "Si105", "spin": 0.64, "from_the_added_atom_angstrom": 6.5, "bonds": "N at 1.75, N at 1.76, N at 1.77 Å"}], "other_minima": [{"uncorrected_energy_over_this_in_hse06_ev": 0.96, "unpaired_electrons": 1, "carriers": "on or beside the defect"}], "unpaired_electrons_tried_in_either_method": [1], "starts": {"HSE06": 3, "r²SCAN": 12}, "largest_force_ev_per_angstrom": 0.01, "relaxed_positions_of_atoms_that_moved_over_0.15_angstrom": {"N5": [6.21, 3.45, 5.88], "N6": [2.47, 7.17, 5.4], "N7": [6.42, 10.74, 0.82], "N8": [9.52, 5.82, 2.0], "N11": [1.3, 10.51, 1.25], "N12": [2.2, 7.97, 0.31], "N15": [2.52, 8.13, 8.19], "N20": [11.28, 0.99, 9.6], "N23": [0.16, 7.83, 6.39], "N25": [9.68, 0.93, 4.45], "N28": [9.8, 11.79, 7.36], "N29": [9.36, 9.52, 5.73], "N30": [-0.24, 9.48, 8.1], "N32": [8.91, 10.17, 9.62], "N37": [0.19, 5.95, 4.1], "N38": [4.17, 9.78, 10.13], "N42": [8.83, 3.15, 6.03], "N43": [6.92, 9.15, 4.8], "N44": [0.41, 7.61, 1.93], "O45": [1.07, 5.38, 6.67], "O46": [2.12, 9.89, 6.37], "O49": [2.3, 9.02, 3.36], "O51": [9.42, 7.41, 10.44], "O53": [3.92, 11.0, 7.78], "O54": [6.33, 0.13, 8.81], "O55": [9.38, 7.65, 3.86], "O57": [3.52, 3.31, 6.29], "O59": [8.93, 5.38, 7.3], "O60": [8.87, 9.94, 2.99], "O61": [8.21, 1.4, 2.04], "O66": [1.49, 3.79, 2.76], "Si72": [7.22, 10.32, 10.02], "Si73": [10.5, 6.86, 2.96], "Si77": [3.36, 8.26, 9.72], "Si81": [8.72, 6.08, 0.5], "Si89": [8.6, 9.0, 4.31], "Si91": [10.23, 10.93, 8.68], "Si95": [9.08, 0.27, 5.99], "Si96": [4.72, 0.18, 9.1], "Si103": [0.35, 4.24, 3.84], "Si104": [0.66, 3.83, 6.95], "Si105": [0.79, 8.9, 0.76], "Si106": [0.88, 6.57, 5.57], "Si107": [1.19, 8.91, 7.34], "Si108": [10.02, 8.59, 6.98]}}, {"charge": "−2", "unpaired_electrons": 0, "carriers": "some trapped elsewhere in the film", "lowest_of_the_charges_tried_at_fermi_levels": "above 3.64 eV", "formation_energy_in_r2scan_ev": 9.09, "correction_included_in_hse06_ev": 1.0, "bonds_of_the_added_Ge": "N at 1.75, N at 1.76, N at 1.83, N at 1.83 Å", "trapped_pairs": [{"what": "a pair of electrons", "mainly_on": [{"atom": "Si105", "share": 0.54, "from_the_added_atom_angstrom": 6.6, "bonds": "N at 1.85, N at 1.90, N at 1.90 Å"}]}], "unpaired_electrons_tried_in_either_method": [0, 2], "starts": {"HSE06": 1, "r²SCAN": 21}, "largest_force_ev_per_angstrom": 0.048, "relaxed_positions_of_atoms_that_moved_over_0.15_angstrom": {"N5": [6.22, 3.45, 5.88], "N6": [2.48, 7.17, 5.39], "N7": [6.43, 10.74, 0.81], "N8": [9.51, 5.82, 1.99], "N11": [1.36, 10.56, 1.24], "N12": [2.2, 8.0, 0.33], "N15": [2.51, 8.13, 8.18], "N20": [11.28, 1.01, 9.59], "N23": [0.16, 7.82, 6.38], "N25": [9.68, 0.94, 4.43], "N28": [9.8, 11.81, 7.35], "N29": [9.36, 9.53, 5.7], "N30": [-0.25, 9.51, 8.04], "N32": [8.9, 10.18, 9.58], "N37": [0.17, 5.94, 4.11], "N38": [4.19, 9.78, 10.13], "N42": [8.83, 3.16, 6.02], "N43": [6.92, 9.15, 4.8], "N44": [0.41, 7.63, 1.94], "O45": [1.08, 5.38, 6.67], "O46": [2.13, 9.88, 6.36], "O49": [2.32, 9.03, 3.38], "O51": [9.4, 7.37, 10.4], "O53": [3.91, 11.0, 7.78], "O54": [6.32, 0.14, 8.8], "O55": [9.37, 7.64, 3.84], "O59": [8.93, 5.38, 7.3], "O60": [8.85, 9.95, 2.98], "O61": [8.21, 1.4, 2.03], "O62": [2.51, 0.67, 3.69], "O66": [1.48, 3.79, 2.76], "Si72": [7.22, 10.32, 10.0], "Si73": [10.52, 6.87, 2.94], "Si77": [3.34, 8.26, 9.75], "Si89": [8.6, 9.0, 4.29], "Si91": [10.24, 10.93, 8.67], "Si95": [9.09, 0.28, 5.97], "Si96": [4.71, 0.18, 9.1], "Si103": [0.35, 4.24, 3.83], "Si104": [0.66, 3.83, 6.94], "Si105": [0.62, 8.94, 0.58], "Si106": [0.88, 6.56, 5.56], "Si107": [1.19, 8.91, 7.33], "Si108": [10.02, 8.59, 6.95]}}]}